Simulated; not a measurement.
{"material": "amorphous Sn₇₈Zn₂₂ oxide", "family": "amorphous oxide semiconductors", "design": {"base": "Sn", "second": "Zn", "second_percent": 22, "third": null, "third_percent": 0, "fourth": null, "fourth_percent": 0}, "nominal_atomic_percent": {"O": 64.03, "Sn": 28.06, "Zn": 7.91}, "method": "One cell of this glass, which learned potentials quenched from the melt and DFT then relaxed. One cell's values scatter about the glass's. Springs kept the hot anions from pairing. So fast a quench leaves more disorder than a real glass has, and the composition may really crystallise or unmix. VASP then calculated the cells in r²SCAN+rVV10 at one k-point, without spin. A cell counts as relaxed if no force is over 0.15 eV/Å. A learned potential proposes how the ions follow a strain or a field, and directions in which it slides are pinned. That can leave one cell's modulus a fifth too high. The moduli are Voigt's averages, an upper bound. Neighbours are counted within 1.32 times the cation's usual distance to its three nearest anions, and their means are over the cations. The mean bond length averages each kind of bond's median. The formation energy is from the elements' crystals and molecules, whose runs had their own cutoff and k-meshes, with no correction. The electrons' responses are plain r²SCAN's. ε∞ is from our DFT code, by perturbation theory on a 3×3×3 mesh, with the cells as VASP had relaxed them. The ions' part of κ is VASP's, with Born charges from a finite field at one k-point. The spectrum is VASP's, of independent electrons on a 3×3×3 mesh, with the empty bands raised by HSE06's shift. Tauc's line is fitted where α is 30,000 to 200,000 per cm, and no gap is given where it ends well below the cells' lowest transitions. The index is at 633 nm, from our DFT code's ε∞, with that spectrum's dispersion.", "check_against_measurements": {"summary": "Against measurements on dense films and bulk glasses of oxides and oxynitrides, this method's mean error, and its root-mean-square error in a change, were: density 1% low and 5% (45 cases); Young's modulus 18% low and 21% (29 cases); index 1% high and 3% (34 cases); dielectric constant κ 3% low and 37% (76 cases); Tauc gap 13% low and 23% (31 cases, and 1 with no value). Over amorphous materials of all sorts, they were 1% high and 2% for 50 bond lengths, and 1% high and 13% for 53 coordination numbers. No formation energy or thermal conductivity was compared. Those cases had ε∞ from VASP's finite field at one k-point, so the index and κ with our DFT code's ε∞ haven't been compared with measurements.", "properties": {"density": {"bar": "met", "least_change_taken_as_resolved": "12%"}, "Young's modulus": {"bar": "missed, with an error in a change of 21% (23% among films), against a bar of 11% and 64% for predicting no change", "least_change_taken_as_resolved": "26%"}, "refractive index": {"bar": "missed, with an error in a change of 4.1% among films, against a bar of 3.5% and 19% for predicting no change", "least_change_taken_as_resolved": "7%"}, "dielectric constant κ": {"bar": "missed, with an error in a change of 37% (45% among films), against a bar of 15% and 90% for predicting no change", "least_change_taken_as_resolved": "57%"}, "mean bond length": {"bar": "missed, with an error in a change of 2.7% among films, against a bar of 2% and 22% for predicting no change", "least_change_taken_as_resolved": "4%"}, "mean coordination number": {"bar": "missed, with an error in a change of 13% (15% among films), against a bar of 10% and 69% for predicting no change", "least_change_taken_as_resolved": "17%"}}}, "atoms_in_the_cell": {"O": 64, "Sn": 28, "Zn": 8}, "density_g_per_cm3": 6.223, "youngs_modulus_gpa": 112.746, "mean_coordination": 5.444, "mean_bond_length_angstrom": 2.045, "formation_energy_ev_per_atom": -1.702, "static_dielectric_constant": 12.793, "refractive_index": 2.084, "bulk_modulus_gpa": 98.106, "shear_modulus_gpa": 43.083, "electronic_dielectric_constant": 4.136, "hse06_gap_between_levels_at_gamma_ev": 2.394, "failures": [], "structure_from_the_learned_potential": {"cubic_cell_side_angstrom": 10.934, "positions_angstrom": {"O": [[6.737, 4.635, 3.419], [5.574, 10.698, 0.814], [3.794, 8.546, 0.374], [5.288, 3.347, 7.966], [3.996, 0.692, 7.185], [0.089, 5.446, 0.422], [2.353, 2.619, 6.854], [3.49, 5.329, 9.906], [7.525, 0.894, 4.408], [6.459, 6.537, 1.563], [4.137, 5.33, 3.126], [10.621, 9.708, 9.681], [10.096, 4.225, 3.536], [0.068, 2.085, 2.573], [6.6, 4.858, 10.358], [6.027, 7.98, 10.047], [5.901, 5.922, 8.06], [3.965, 7.44, 4.82], [10.635, 10.519, 3.585], [8.044, 10.59, 9.865], [6.742, 0.803, 7.078], [4.846, 3.713, 1.056], [3.137, 1.445, 2.103], [0.187, 7.234, 7.841], [0.806, 4.684, 8.964], [9.779, 8.25, 5.487], [7.466, 3.325, 5.697], [3.647, 8.142, 7.73], [1.69, 10.631, 0.88], [7.841, 8.846, 1.428], [2.054, 4.089, 3.962], [1.477, 7.375, 10.386], [10.694, 8.719, 1.472], [1.741, 1.417, 4.488], [4.569, 2.752, 4.256], [0.318, 4.495, 6.11], [9.078, 5.246, 8.976], [9.604, 2.884, 0.064], [8.676, 5.046, 1.447], [2.186, 6.825, 2.064], [0.618, 1.751, 9.296], [6.117, 6.245, 5.587], [1.144, 0.004, 7.258], [8.751, 5.802, 5.978], [1.126, 7.195, 4.886], [7.982, 7.877, 7.932], [3.028, 10.581, 9.6], [9.925, 1.822, 5.065], [7.155, 2.423, 1.934], [9.322, 2.075, 8.016], [5.159, 8.458, 2.879], [10.107, 6.858, 3.13], [8.973, 7.374, 10.58], [6.639, 9.147, 6.14], [7.559, 7.388, 3.778], [9.03, 10.601, 7.048], [1.914, 3.877, 1.32], [1.934, 9.315, 3.155], [8.884, 0.356, 1.35], [6.4, 2.124, 10.044], [5.618, 10.281, 8.845], [4.34, 10.86, 4.603], [3.75, 2.077, 9.698], [3.111, 5.444, 6.236]], "Sn": [[10.654, 6.433, 6.146], [3.475, 1.55, 5.445], [10.215, 3.403, 9.214], [4.838, 3.894, 9.897], [7.377, 6.502, 9.373], [1.361, 0.482, 2.698], [7.396, 9.844, 8.003], [1.785, 8.635, 1.063], [10.473, 3.851, 1.572], [0.438, 3.066, 4.624], [4.173, 8.978, 9.371], [7.181, 0.958, 0.505], [9.356, 9.626, 0.242], [10.651, 6.515, 9.594], [5.701, 6.562, 3.555], [10.897, 8.569, 3.743], [6.792, 4.36, 1.392], [8.391, 1.591, 6.242], [8.577, 7.007, 1.923], [10.475, 0.204, 8.341], [7.855, 7.599, 5.767], [2.58, 6.036, 4.197], [4.517, 6.738, 6.743], [5.406, 1.366, 8.455], [2.335, 1.157, 8.36], [2.13, 5.622, 0.387], [5.822, 8.659, 1.041], [3.479, 3.371, 2.571]], "Zn": [[6.159, 10.615, 5.009], [9.223, 0.881, 3.255], [3.698, 9.194, 3.978], [6.503, 4.45, 6.879], [6.496, 2.581, 3.912], [1.908, 4.434, 7.368], [8.443, 4.628, 4.432], [3.519, 0.591, 0.375]]}}, "structure_relaxed_by_dft": {"cubic_cell_side_angstrom": 10.913, "positions_angstrom": {"O": [[6.721, 4.628, 3.414], [5.576, 10.685, 0.809], [3.789, 8.54, 0.387], [5.287, 3.342, 7.925], [3.978, 0.691, 7.17], [0.084, 5.454, 0.446], [2.325, 2.62, 6.834], [3.497, 5.332, 9.878], [7.518, 0.877, 4.392], [6.442, 6.528, 1.545], [4.132, 5.318, 3.116], [10.609, 9.665, 9.66], [10.088, 4.209, 3.542], [0.053, 2.07, 2.546], [6.608, 4.84, 10.329], [6.021, 7.97, 10.025], [5.873, 5.917, 8.056], [3.951, 7.431, 4.818], [10.601, 10.488, 3.573], [8.039, 10.566, 9.834], [6.714, 0.787, 7.036], [4.838, 3.716, 1.041], [3.134, 1.435, 2.098], [0.203, 7.232, 7.839], [0.816, 4.675, 8.978], [9.752, 8.244, 5.48], [7.459, 3.309, 5.678], [3.625, 8.127, 7.718], [1.658, 10.61, 0.868], [7.833, 8.837, 1.433], [2.043, 4.08, 3.939], [1.491, 7.369, 10.36], [10.67, 8.679, 1.468], [1.733, 1.414, 4.475], [4.56, 2.751, 4.249], [0.315, 4.494, 6.124], [9.066, 5.24, 8.95], [9.56, 2.891, 0.059], [8.664, 5.031, 1.46], [2.188, 6.8, 2.062], [0.604, 1.748, 9.29], [6.102, 6.221, 5.577], [1.138, 0.004, 7.241], [8.727, 5.785, 5.981], [1.121, 7.177, 4.882], [7.976, 7.853, 7.918], [3.01, 10.559, 9.58], [9.924, 1.802, 5.072], [7.138, 2.416, 1.927], [9.286, 2.075, 7.997], [5.156, 8.447, 2.886], [10.098, 6.832, 3.133], [8.952, 7.366, 10.565], [6.597, 9.106, 6.141], [7.552, 7.37, 3.765], [9.007, 10.57, 7.032], [1.915, 3.855, 1.296], [1.932, 9.294, 3.147], [8.883, 0.36, 1.335], [6.408, 2.122, 10.001], [5.603, 10.262, 8.827], [4.323, 10.849, 4.592], [3.746, 2.084, 9.676], [3.106, 5.424, 6.222]], "Sn": [[10.63, 6.431, 6.151], [3.462, 1.556, 5.435], [10.183, 3.403, 9.189], [4.844, 3.896, 9.856], [7.363, 6.489, 9.356], [1.349, 0.483, 2.685], [7.377, 9.811, 7.991], [1.788, 8.616, 1.066], [10.454, 3.836, 1.571], [0.442, 3.064, 4.648], [4.159, 8.961, 9.358], [7.182, 0.966, 0.492], [9.346, 9.605, 0.245], [10.633, 6.513, 9.585], [5.694, 6.545, 3.544], [10.879, 8.545, 3.74], [6.783, 4.354, 1.388], [8.375, 1.578, 6.225], [8.574, 6.995, 1.917], [10.448, 0.192, 8.331], [7.836, 7.58, 5.751], [2.572, 6.024, 4.181], [4.5, 6.73, 6.729], [5.395, 1.364, 8.425], [2.323, 1.16, 8.349], [2.128, 5.606, 0.375], [5.815, 8.644, 1.045], [3.476, 3.362, 2.556]], "Zn": [[6.136, 10.602, 5.032], [9.197, 0.88, 3.248], [3.69, 9.181, 3.98], [6.496, 4.461, 6.837], [6.484, 2.571, 3.908], [1.918, 4.44, 7.382], [8.433, 4.618, 4.422], [3.513, 0.596, 0.369]]}}, "run_times": ["melt and quench on the learned potential PET-MAD-S 1.6, 3 runs (100 atoms): 2,431 to 4,134 s each on 16 vCPUs (Intel Xeon).", "r²SCAN response to a field in our DFT code, 4 runs (100 atoms): 27 to 37 s each on one H100."]}